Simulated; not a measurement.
{"formula": "Ba12Ag5In", "space_group": "Immm", "property": "electric field gradients and quadrupole couplings", "method": {"name": "r²SCAN", "program": "dft", "known_error": "These runs use the DFT code's usual PAW data, as the ground state did."}, "notes": ["The gradients are for atoms at rest. Vzz is the tensor's principal value of largest size. A coupling is the size of eQVzz/h, for the isotope's tabulated quadrupole moment Q (Stone, IAEA, INDC(NDS)-0833, 2021). A site's number counts its element's sites in the structure's order.", "Spin–orbit coupling is left out, which can move the gradients at and beside In. In our tests it moved some heavy elements' by next to nothing, and Bi's in Bi₂Se₃ by over half.", "The gradients are those of the magnetic state, whose order, uneven filling of the orbitals or slight distortion can give a site a gradient or an asymmetry that the structure's symmetry forbids. Where it makes a site's atoms differ, the largest is given. An NQR line leaves out the hyperfine field of that order, which would split it.", "The remaining notes are on the crystal's structure and ground state.", "r²SCAN can give a metal moments that are too large, or that the real one lacks, and can choose the wrong order."], "caution": "Some of these results are doubtful; see the notes after them.", "values": {"sites": {"Ba1": {"Vzz_1e21_V_per_m2": -6.24, "asymmetry": 0.73, "isotope": "137Ba", "quadrupole_coupling_size_MHz": 35.6, "highest_NQR_line_MHz": 19.3}, "Ba2": {"Vzz_1e21_V_per_m2": -3.14, "asymmetry": 0.28, "isotope": "137Ba", "quadrupole_coupling_size_MHz": 17.9, "highest_NQR_line_MHz": 9.07}, "Ba3": {"Vzz_1e21_V_per_m2": -5.63, "asymmetry": 0.22, "isotope": "137Ba", "quadrupole_coupling_size_MHz": 32.1, "highest_NQR_line_MHz": 16.2}, "Ag1": {"Vzz_1e21_V_per_m2": 2.84, "asymmetry": 0.84}, "Ag2": {"Vzz_1e21_V_per_m2": -5.08, "asymmetry": 0.59}, "Ag3": {"Vzz_1e21_V_per_m2": 4.86, "asymmetry": 0.59}, "In": {"Vzz_1e21_V_per_m2": 6.43, "asymmetry": 0.34, "Vzz_axis": "along b", "isotope": "115In", "quadrupole_coupling_size_MHz": 120, "highest_NQR_line_MHz": 19.8}}}, "structure": {"cell": {"a": 11.105, "b": 11.713, "c": 12.134}, "sites": [["Ba", "8l", 0, 0.1787, 0.2417], ["Ba", "8m", 0.3097, 0, 0.3381], ["Ba", "8n", 0.2785, 0.1734, 0], ["Ag", "2a", 0, 0, 0], ["Ag", "4g", 0, 0.3302, 0], ["Ag", "4j", 0.5, 0, 0.1173], ["In", "2c", 0.5, 0.5, 0]], "relaxed_in": "r²SCAN", "starting_structure": "a calculated one from the Alexandria database"}, "ground_state": {"method": "r²SCAN", "program": "dft", "energy_above_hull_meV_per_atom": null, "magnetic_order": "ferromagnetic", "kind_of_order_is_decided_in_this_method": false}, "notes_on_the_results": {"notes": ["At Ba1, Ba2, Ba3, Ag1, Ag2 and Ag3, a coarser mesh of k-points may change the gradient by up to a quarter, or by 0.04 × 10²¹ V/m² where it is small.", "Where the asymmetry is near 1, Vzz's sign and axis say little.", "The remaining notes are on the crystal's structure and ground state.", "The magnetic order is undecided, since no order with opposed spins was tried.", "We don't give the energy above the hull, which is in doubt."]}, "run_times": {"this_property": ["r²SCAN single point with electric field gradients (18 atoms, 256 k-points, spin-polarised): 5.0 min on 16 vCPUs (Intel Xeon).", "r²SCAN single point with electric field gradients on a coarser k-mesh as a check (18 atoms, 108 k-points, spin-polarised): 2.3 min on 16 vCPUs (Intel Xeon).", "Together these used 1.9 vCPU-hours."]}}